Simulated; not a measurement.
{"property": "XPS core-level shifts at a defect", "host": "silicon", "formula": "Si", "space_group": "Fd-3m", "defect": "Sb on a site of Si next to an interstitial C", "symbol": "Sb_Si–C_i(+1)", "charge": 1, "series": ["Core-level shifts of C in silicon", "Core-level shifts of Sb in silicon", "Core-level shifts of the host's atoms around a guest on a site of Si next to an interstitial C in silicon"], "method": "Every value is calculated by DFT, and not measured, in the plane-wave PAW program VASP 6.6.1. The cell has 216 sites, on a lattice from r²SCAN in our DFT code, with one mean-value k-point, a cutoff of 410 eV and the PAW files C, Sb_d_GW and Si_GW. The start is the lowest state of this charge in an earlier search of many sites, shapes and spins, in r²SCAN and HSE06. Its relaxation is in the meta-GGA r²SCAN, as a closed shell. That state's bonds, charges and core levels are used to choose at most three atoms, within 5.5 Å of the defect. On that structure, r²SCAN, the screened hybrid HSE06 and the GGA PBEsol give each one's binding energy as the difference of two total energies (ΔSCF), without and with a whole core hole. Its electron leaves the cell, the valence electrons relax, and the atoms and the other core electrons are held. The hole has no spin, and there is no spin–orbit coupling. Such an energy holds a constant of the PAW file, so only its shift is given, from a reference in the same supercell. Our own code aligns each cell with the perfect one by its far atoms' core levels, and takes out the potential of a charged defect's images, as Kumagai and Oba's point charges (Phys. Rev. B 89, 195205) in the crystal's calculated static permittivity. The warm-ups start from neutral atoms' density, which in a charged cell draws a harmless warning from VASP's mixer (BRMIX).", "definitions": "A positive shift is to a higher binding energy. It's that between two peaks of one sample, with one Fermi level, in the limit of few defects. A defect that moves the Fermi level also moves all the peaks together, which isn't counted. A charged defect's own potential is counted, with no screening by free carriers or by a nearby defect of the other sign. The initial-state part is from the Kohn–Sham core level in the ground state, and the screening part is the rest, which is negative where the electrons screen the hole better than at the reference. The final state is the one that an SCF with a closed shell reached, and there are no satellites, widths or intensities. Few atoms lie beside a dilute defect, so a shift doesn't show that its peak could be seen. A small v is a vacancy.", "lab_check": "This method missed its lab check, whose mark was a mean miss of 25%. On 36 shifts of a host's atom with one or two known bonds changed, r²SCAN's mean miss was 0.63 eV, or 56% of the measured shifts' mean size (59% in HSE06 and 52% in PBEsol). Of the 34 that were measured at 0.3 eV or more, it gave 33 the right sign and 1 almost no shift, but it gave the smaller shift of Si–H in silicon the wrong sign. All are lines of O, C, Si, Ge or As, so no metal's line was checked, and none was measured at a lone defect in a bulk crystal. They are of the same bond at a surface, at an interface or in a film, where its strain, screening and charge differ. Our shift was too large in 13 of the 14 where our defect was charged (mostly O–H), and too small in 15 of the 22 where it was neutral. On 6 shifts between two forms of a guest, mostly in heavily doped or implanted samples, r²SCAN's mean miss was 2.55 eV (89%), with every sign right. Most of that miss is from two shifts in SiO₂ between forms of opposite charge, which it made about 2.5 times too large.", "known_error": "In our tests in r²SCAN, a cell about twice as large moved 35 shifts at 16 charged defects by a mean 0.02 eV (1.5% of their mean size) and at most 0.08, and 12 shifts at 6 neutral ones by a mean 0.04 eV (6%) and at most 0.15, at a deep defect in silicon. A cutoff of 600 eV with harder PAW files for the light elements moved 20 shifts by a mean 0.01 eV (0.7%). Like atoms' core levels in the perfect cells differ by up to 0.04 eV, and mostly by under 0.01, so a shift of under 0.1 eV means little. Searching 61 defects again, with three times the random moves, found a lower state at 7 of their 183 stable charges (4%).", "notes": ["With one k-point, atoms that should be alike beside a deep defect in silicon can differ in their places and shifts, and the most shifted of them is the one given. ", "In our tests on a few gas molecules, the frozen core of this PAW file for Si made Si 2p shifts about 10% larger than all-electron ΔSCF's in PySCF with bonds to F or Cl, and about 20% with bonds to O."], "lines": [{"line": "C 1s", "atom": "C1", "which": "the defect's own C", "neighbours_in_r²SCAN": "3 Si at 1.73 to 1.81 Å", "against": "the line of C_Si(0) in the same crystal", "shift_eV": {"r²SCAN": -2.15, "HSE06": -2.25, "PBEsol": -2.01}, "agreement_between_methods": "The three methods agree on the sign. They span 0.24 eV, or 11% of their mean size.", "parts_in_r²SCAN_eV": {"initial_state": -2.21, "screening": 0.06}, "alignment_and_images_included_in_r²SCAN_eV": 0.28, "reference_sites_in_r²SCAN": [{"neighbours": "4 Si at 2.01 to 2.02 Å"}]}, {"line": "Sb 3d", "atom": "Sb2", "which": "the defect's own Sb", "neighbours_in_r²SCAN": "4 Si at 2.57 to 2.69 Å", "against": "the line of Sb_Si(+1) in the same crystal", "shift_eV": {"r²SCAN": -0.08, "HSE06": -0.05, "PBEsol": -0.07}, "agreement_between_methods": "The three methods agree that it's within 0.1 eV of zero. They span 0.03 eV.", "parts_in_r²SCAN_eV": {"initial_state": -0.03, "screening": -0.05}, "alignment_and_images_included_in_r²SCAN_eV": 0.01, "reference_sites_in_r²SCAN": [{"neighbours": "4 Si at 2.56 Å"}]}, {"line": "Si 2p", "atom": "Si4", "which": "the Si whose bonds the defect changes most, or one of several such, which is on or near a site of its own, 1.8 Å from the nearest part of the defect", "neighbours_in_r²SCAN": "1 C at 1.77 Å, 2 Si at 2.31 Å and 1 Sb at 2.69 Å", "against": "the line of Si in the perfect crystal", "shift_eV": {"r²SCAN": 0.74, "HSE06": 0.77, "PBEsol": 0.65}, "agreement_between_methods": "The three methods agree on the sign. They span 0.12 eV, or 17% of their mean size.", "parts_in_r²SCAN_eV": {"initial_state": 0.67, "screening": 0.07}, "alignment_and_images_included_in_r²SCAN_eV": 0.25, "reference_sites_in_r²SCAN": [{"neighbours": "4 Si at 2.36 Å"}]}], "structure_in_r²SCAN": {"shape": "One C lies between the sites, with 3 Si at 1.73 to 1.81 Å. One Sb lies on a 4-fold site of Si, with 4 Si at 2.57 to 2.69 Å. Those two atoms are 3.84 Å apart.", "largest_force_eV_per_Å": 0.03, "triplet_above_the_closed_shell_at_this_structure_and_k_point_eV": 0.36, "nearest_and_most_shifted_atoms": {"columns": "atom, x, y and z (Å from the defect's middle), and initial-state shift (eV; C 1s, Sb 3d and Si 2p) from its own site in the perfect crystal, or for one of the defect's own atoms from its reference", "rows": ["C1 -1.304 1.310 -0.529 -2.21", "Sb2 1.304 -1.309 0.529 -0.03", "Si3 -1.255 1.237 1.204 +0.81", "Si4 -0.143 0.150 -1.203 +0.67", "Si5 -2.536 2.536 -1.039 +0.31", "Si6 2.918 0.006 2.043 +0.63", "Si7 -0.011 -2.924 2.045 +0.62", "Si8 2.865 -2.866 -0.879 +0.73", "Si9 -1.245 4.043 -2.250 -0.01", "Si10 -4.043 1.243 -2.249 -0.01", "Si11 -1.303 -1.544 -2.274 +0.12", "Si12 1.548 1.304 -2.277 +0.12", "Si13 0.220 2.705 2.166 +0.24", "Si14 -2.720 -0.229 2.170 +0.23", "Si15 0.123 2.656 -3.581 +0.15", "Si16 -2.659 -0.127 -3.580 +0.13", "Si17 1.445 3.953 0.571 +0.35", "Si18 -3.962 -1.453 0.573 +0.36", "Si19 4.185 -4.189 0.578 +0.37"]}, "references": {"C_Si(0)": "One C lies on a 4-fold site of Si, with 4 Si at 2.01 to 2.02 Å.", "Sb_Si(+1)": "One Sb lies on a 4-fold site of Si, with 4 Si at 2.56 Å."}, "primitive_cell_Å": ["0.0000 2.7221 -2.7221", "-2.7221 -2.7221 0.0000", "0.0000 2.7221 2.7221"], "supercell_matrix": [[-3, -6, -3], [-3, 0, 3], [-3, 0, -3]], "nearest_image_Å": 16.3}, "run_times": ["r²SCAN relaxation in VASP, with core levels and a triplet's single point, 2 runs (216 to 217 atoms): 1,503 to 2,145 s each on 16 vCPUs (AMD EPYC).", "r²SCAN relaxation of the perfect cell in VASP, with core levels and Bader charges (216 atoms): 645 s on 16 vCPUs (AMD EPYC).", "r²SCAN relaxation in VASP, with core levels, a triplet's single point and Bader charges (216 atoms): 1,351 s on 16 vCPUs (AMD EPYC).", "r²SCAN single point in VASP, and its Bader charges in critic2 (216 atoms): 600 s on 16 vCPUs (AMD EPYC).", "r²SCAN single points without a core hole and with each, in VASP, from a semilocal warm-up, 4 runs (216 to 217 atoms): 929 to 2,157 s each on 16 vCPUs (AMD EPYC, Intel Xeon).", "HSE06 single point without a core hole, in VASP, from a semilocal warm-up, 4 runs (216 to 217 atoms): 1,360 to 2,655 s each on 16 vCPUs (AMD EPYC).", "HSE06 single point with a core hole, in VASP, from a semilocal warm-up, 6 runs (216 to 217 atoms): 1,426 to 2,372 s each on 16 vCPUs (AMD EPYC).", "PBEsol single points without a core hole and with each, in VASP, from a semilocal warm-up, 4 runs (216 to 217 atoms): 415 to 2,036 s each on 16 vCPUs (AMD EPYC).", "PBEsol single point without a core hole, in VASP, from a semilocal warm-up (216 atoms): 205 s on 16 vCPUs (AMD EPYC)."]}